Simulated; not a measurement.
{"material": "amorphous Zn₄₆Ga₃₂Sn₂₂ oxide", "nominal_atomic_percent": {"Ga": 13.45, "O": 57.98, "Sn": 9.24, "Zn": 19.33}, "how_its_cells_were_made": "The learned potential PET-MAD-S 1.6 cooled 6 melts of about 101 atoms (starting temperature 3400 to 3500 K) at 74 to 78 K/ps, with its pressure corrected to DFT's, to 45% of their starting temperature, and then to 300 K in a few ps. VASP, in r²SCAN+rVV10 without spin, then relaxed each glass's atoms and volume at 0 K. Springs kept the hot anions from pairing. So fast a quench leaves more disorder than a real glass has, and the composition may really crystallise or unmix.", "cell": "Number 2 of 6. One cell's values scatter about the glass's.", "atoms_in_the_cell": {"Ga": 14, "O": 59, "Sn": 9, "Zn": 20}, "structure": {"method": "A learned potential's quench, last relaxed in r²SCAN+rVV10 by our DFT code.", "cubic_cell_side_angstrom": 10.569, "positions_angstrom": {"Ga": [[5.56, 1.63, 0.4], [9.98, 2.84, 2.8], [4.46, 6.73, 1.44], [3.02, 5.21, 7.63], [2.48, 3.66, 5.12], [6.83, 7.58, 3.95], [4.89, 9.42, 0.55], [10.4, 0.22, 2.11], [8.09, 0.47, 10.28], [5.6, 7.7, 6.59], [2.51, 7.93, 5.81], [9.39, 1.4, 7.81], [6.34, 4.09, 2.07], [9.56, 0.19, 5.19]], "O": [[2.21, 0.7, 8.57], [0.75, 7.14, 5.34], [8.32, 7.11, 0.74], [3.83, 7.23, 7.03], [0.12, 1.0, 6.42], [5.02, 2.78, 1.82], [1.28, 10.37, 1.01], [5.27, 1.16, 7.19], [8.97, 9.99, 1.08], [1.01, 1.73, 2.98], [9.21, 10.41, 8.84], [5.59, 5.16, 0.69], [6.31, 10.45, 10.04], [0.12, 7.51, 2.31], [9.38, 5.61, 6.67], [4.04, 0.57, 0.45], [3.29, 4.24, 3.53], [6.91, 3.67, 6.7], [6.36, 6.41, 5.46], [8.03, 2.06, 9.2], [0.28, 9.88, 3.85], [8.75, 6.42, 3.76], [1.0, 7.98, 10.26], [5.52, 7.61, 0.13], [2.36, 3.03, 0.56], [5.15, 2.75, 9.58], [3.62, 8.46, 1.74], [1.41, 8.55, 7.5], [3.9, 9.13, 9.4], [5.67, 6.49, 2.9], [7.89, 4.76, 9.25], [6.04, 3.96, 3.96], [6.24, 6.6, 8.22], [0.8, 4.0, 5.53], [8.09, 8.91, 3.6], [6.38, 9.22, 7.32], [3.19, 2.0, 5.29], [6.34, 1.16, 4.19], [9.08, 7.65, 8.65], [3.8, 4.69, 6.06], [10.43, 5.11, 0.14], [1.23, 5.82, 7.99], [8.16, 1.14, 6.23], [10.36, 2.85, 8.68], [0.19, 4.57, 2.8], [9.03, 0.95, 3.43], [8.13, 4.31, 1.53], [5.83, 9.55, 2.19], [5.62, 8.82, 4.88], [2.78, 9.73, 5.51], [3.51, 5.61, 9.34], [3.43, 7.18, 4.34], [2.5, 3.41, 7.91], [9.34, 8.95, 5.97], [3.49, 0.51, 3.11], [2.73, 6.03, 1.21], [9.91, 2.22, 1.02], [7.25, 1.48, 1.22], [8.92, 3.42, 4.22]], "Sn": [[6.96, 6.29, 10.1], [10.48, 7.24, 7.28], [9.51, 5.89, 1.83], [7.39, 0.02, 2.63], [7.33, 2.71, 5.07], [9.13, 3.54, 10.27], [2.54, 1.25, 1.53], [4.66, 5.57, 4.46], [9.96, 8.07, 4.12]], "Zn": [[2.0, 4.5, 2.08], [1.66, 2.39, 9.35], [6.03, 10.53, 5.8], [9.9, 5.05, 4.82], [5.11, 10.3, 8.47], [1.57, 10.41, 6.96], [9.66, 8.39, 10.43], [4.32, 7.33, 9.01], [8.22, 9.13, 7.71], [3.51, 1.89, 7.28], [7.54, 5.42, 7.23], [1.51, 6.07, 10.03], [1.96, 9.48, 9.44], [2.01, 0.59, 4.43], [1.78, 8.06, 1.5], [0.33, 4.15, 7.36], [4.16, 9.15, 3.56], [4.55, 2.13, 3.68], [4.05, 4.07, 10.42], [6.37, 2.61, 8.17]]}}, "density": {"method": "The volume that VASP's r²SCAN+rVV10 gave after the learned potential's quench.", "known_error": "It was 4% from the measured density (root mean square) in 45 oxide glasses and dense films.", "g_per_cm3": 6.04}, "thermal_conductivity": {"method": "Calculated by the harmonic theory of Allen and Feldman, in r²SCAN+rVV10 without spin, by our plane-wave PAW DFT code. That relaxed the cell's atoms again at its volume, to 0.003 eV/Å, and found its force constants by perturbation theory, at 500 eV and Γ. They were interpolated to 4×4×4 wavevectors, with the long-ranged forces of the Born charges. A mode's diffusivity sums its couplings to the others by the heat flux, and we gave that sum's delta function a Gaussian's standard deviation of 1 meV, which is four spacings of the lower half of the modes. The modes have Bose–Einstein statistics, and the structure is frozen at every temperature. Anharmonicity, the long free paths of sound waves, any electrons' heat and a film's interfaces are left out.", "known_error": "It usually reads low, and it failed its check on films. For about 55 bulk oxide glasses at room temperature, it gave a median 0.8 of the measured value, and 0.65 to 1.1 for eight in ten. About a quarter of those were measured as diffusivities, which we multiplied by our own heat capacities. For 19 oxide and nitride films the median was 0.8 too, but that range was 0.5 to 1.6, and it predicted the changes between one laboratory's films no better than assuming none. In–Zn and In–Ga–Zn oxides read 0.45 to 0.75, and no oxide of Hf or Zr could be checked. Other temperatures are nearly unchecked, and the cold values can be much lower still, as Si₃N₄'s was at 100 K.", "at_300_k_w_per_m_k": 0.901, "along_x_y_and_z_at_300_k_w_per_m_k": [0.86, 0.91, 0.933], "by_temperature_w_per_m_k": {"100 K": 0.49, "150 K": 0.653, "200 K": 0.767, "250 K": 0.846, "300 K": 0.901, "400 K": 0.968, "500 K": 1.0, "600 K": 1.03}}, "dielectric_response": {"method": "Perturbation theory in r²SCAN+rVV10 by our DFT code, on a shifted 2×2×2 mesh, with the ions' part from the harmonic modes at Γ. One soft mode can dominate that part in a cell.", "known_error": "These weren't themselves checked against measurements. In 356 oxide cells both constants were a median 2% above those of a method in VASP, whose static constant erred by about 25% against measured oxides. That one was 1.6 to 1.8 times too high for five of nine films with much La or Zr, and only 0.4 to 0.6 of the four highest measured constants, those of Nb₂O₅, SrTa₂O₆, LaLuO₃ and a bismuth borate.", "electronic_dielectric_constant": 4.14, "static_dielectric_constant": 18.2, "mean_born_charges_e": {"Ga": 3.02, "O": -2.07, "Sn": 3.96, "Zn": 2.21}}, "run_times": ["r²SCAN+rVV10 relaxation, perturbation theory with a field and Allen–Feldman sums in our DFT code (102 atoms): 616 s on 16 vCPUs (AMD EPYC)."]}